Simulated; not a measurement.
{"formula": "Ba2MgIn6", "space_group": "P-3m1", "property": "surface energy and work function", "of": {"face": "(1 0 -1 1)", "termination": "half a plane of Mg, with 2 In at 0.72 Å beneath it as cut"}, "method": {"name": "r²SCAN on a slab", "program": "dft", "known_error": "In our r²SCAN tests, work functions were 0.2 eV too low on average and up to 0.7 (37 faces of 16 crystals), and five elements' mean surface energies within 21% of measurement; compounds' are untested."}, "notes": ["The surface stress is rough: in our test on one face of a metal, it went from 0.8 to 1.9 N/m with the mesh and the thickness.", "The cut leaves half of one plane on each side, and a face that ends in a whole plane can have very different values.", "The slab is bare and stoichiometric. A learned potential (PET-OMat) chose its cut and starting positions, from which r²SCAN relaxed it. A reconstruction may have been missed, and no other thickness was tried."], "caution": "Some of these results are doubtful; see the notes after them.", "values": {"surface_energy_J_per_m2": 0.61, "work_function_eV": 3.81, "tensile_surface_stress_averaged_over_directions_N_per_m": 0.4, "outer_atoms_move_out_from_slab_middle_A": {"Mg": -0.54}}, "structure": {"cell": {"a": 6.747, "c": 6.799}, "sites": [["Ba", "2d", "1/3", "2/3", 0.1409], ["Mg", "1a", 0, 0, 0], ["In", "6i", 0.1754, 0.8246, 0.663]], "relaxed_in": "r²SCAN", "starting_structure": "a calculated one from the Alexandria database", "slab": {"atoms": 54, "thickness_A": 13.3, "surface_cell": {"a": 9.58, "b": 13.52, "gamma": 110.9}}}, "ground_state": {"method": "r²SCAN", "program": "dft", "energy_above_hull_meV_per_atom": 59, "magnetic_order": "none"}, "notes_on_the_results": {"notes": ["Relaxing moves Mg atoms by up to 1.2 Å, so the values are of a face that has rearranged, and may no longer end as it was cut.", "The cut breaks 16.5 Ba–In (3.63 to 4.00 Å), 6.6 In–In (3.20 Å), 5.0 Ba–Mg (4.01 Å), 5.0 Mg–In (3.07 Å) and 1.7 Ba–Ba (4.34 Å) bonds per nm², for the two new faces together.", "Another cut of this face gives 0.63 J/m², as the mean of its two sides."]}, "run_times": {"this_property": ["The learned potential PET-OMat, first guess at the structure, which DFT may not use (9 atoms): 9 s on 4 vCPUs (AMD EPYC).", "The learned potential PET-OMat, screening and relaxations of candidate slabs, 3 runs (at most 112 atoms): from 41 s (1 face) to 2.2 min (13 faces) on 16 vCPUs, summing to 3.7 min.", "r²SCAN relaxation in a fixed cell, 5 runs (cell with vacuum): from 18 s (18 atoms, 36 k-points, 5 steps) to 3.8 min (54 atoms, 12 k-points, 7 steps) on 16 vCPUs, summing to 8.1 min.", "r²SCAN single point, 10 runs: from 14 s (9 atoms, 810 k-points) to 3.2 min (54 atoms, 24 k-points, cell with vacuum) on 16 vCPUs, summing to 10 min.", "Together these used 5.8 vCPU-hours.", "These runs were for 5 cuts of its faces together."]}}